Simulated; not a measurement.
{"formula": "Rh2PtSn2", "space_group": "Cmc2_1", "property": "optical response and colour of a metal", "method": {"name": "r²SCAN", "program": "dft", "known_error": "In our tests on 21 metals, its reflectance near 633 nm missed the measured one by 4 percentage points in the median, but by 19 to 28 in copper, TiN and AuAl₂, and in an earlier test by 38 in VN."}, "notes": ["The spectrum is that of independent particles, without local fields or spin–orbit coupling. The free electrons' damping isn't calculated, but taken as 0.1 eV. The transitions between bands are smeared by 0.1 eV, and their lifetimes, which would smooth peaks and dips, are left out.", "A reflectance is a flat surface's at normal incidence, and the colour is that of its mirror reflection in daylight. They and ε are means over polarisations. The film is free-standing and has that mean ε, and the sunlight is AM1.5G. The sphere is far smaller than the wavelength, and a value for a range is a mean over photon energy.", "The lowest plasmon is taken as the first energy at which ε₁ rises through zero with an ε₂ under 2, or under 5 if that zero is sharp. The strongest peak of energy loss can lie far higher. Over 8 eV ε₁ often grazes zero, so the plasmon can be many eV wide, and another zero could have counted. Its energy hasn't been tested against measurement."], "values": {"unscreened_plasma_energy_of_free_electrons_eV": 3.1, "least_unscreened_plasma_energy_over_polarisations_eV": 2.47, "polarisation_of_plasmon_and_onset": "along a", "lowest_plasmon_eV": 18.27, "interband_onset_eV": null, "reflectance_percent": {"450 nm": 48, "550 nm": 50, "633 nm": 54, "650 nm": 54}, "permittivity_at_633_nm": {"ε1": 1.6, "ε2": 22}, "interband_ε2": {"0.5 eV": 61, "0.75 eV": 35, "1 eV": 29, "1.25 eV": 28, "1.5 eV": 23, "2 eV": 21, "3 eV": 13, "5 eV": 9.9}, "colour_CIELAB": {"L*": 76, "a*": 2, "b*": 3, "C*": 4}, "sunlight_absorbed_by_an_opaque_piece_percent": 46, "daylight_through_a_10_nm_film_percent": 25, "width_of_hyperbolic_range_eV": 0.0, "absorption_of_a_small_sphere_in_water_um2_per_um3": {"400 to 700 nm": 15, "700 to 1350 nm": 5.0}, "mean_interband_ε2_from_800_to_2500_nm": 33}, "structure": {"cell": {"a": 4.145, "b": 14.512, "c": 5.663}, "sites": [["Rh", "4a", 0, 0.0202, 0], ["Rh", "4a", 0, 0.1756, 0.3925], ["Pt", "4a", 0, 0.3838, 0.2215], ["Sn", "4a", 0, 0.2053, 0.9144], ["Sn", "4a", 0, 0.4297, 0.7565]], "relaxed_in": "r²SCAN", "starting_structure": "a calculated one from the Alexandria database"}, "ground_state": {"method": "r²SCAN", "program": "dft", "energy_above_hull_meV_per_atom": 70, "magnetic_order": "none"}, "notes_on_the_results": {"notes": ["The free electrons' plasma energy is 3.10 eV (3.4 along a, 2.5 along b and 3.3 along c). The plasmon is given for light polarised along a, where the crystal conducts best. That polarisation's ε₁ first rises through zero at 0.39 eV, but with an ε₂ of 84 that is too damped to count as a plasmon. The lowest zero that is sharp, or has little loss, is the plasmon at 18.27 eV.", "For light polarised along a, the ε₂ of the transitions between bands is already over 1 at 0.3 eV, the lowest energy that is looked at, so no onset is given. A clear window, in which it stays under 1 just above the plasmon, is looked for only where the plasmon lies under 5 eV.", "At 633 nm, by axis, ε is −2.2 + 25i along a, 3.3 + 24i along b and 3.7 + 18i along c. Depending on the polarisation, it reflects 59% along a, 55% along b and 49% along c, a contrast of 10 points.", "The absorption of a small sphere of it in water has no strong, clear peak between 0.5 and 5 eV, but rises to 48 μm² per μm³ by 5 eV. The sphere's plasmon needs ε₁ near −3.5 and a small ε₂.", "From 4.64 eV to 5.93 eV, ε₁ is negative for one polarisation and positive for another, and that is the widest of several such stretches. But to count as hyperbolic it has to be larger in size than ε₂ in both, and no such range is 0.05 eV wide. Within that stretch it comes nearest at 5.01 eV, where ε is −0.88 + 9.4i along a, 0.91 + 9.8i along b and 0.20 + 10i along c."]}, "run_times": {"this_property": ["r²SCAN single point with independent-particle optics (10 atoms, 360 k-points, 180-point k-mesh for the optics, 162 bands, k·p interpolation between the k-points): 2.2 min on 4 vCPUs (AMD EPYC)."]}}